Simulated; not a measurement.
{"formula": "ZrTiPt2Sn2", "space_group": "Pm", "property": "Mössbauer parameters", "of": {"nucleus": "119Sn"}, "method": {"name": "r²SCAN", "program": "dft", "known_error": "In our tests its isomer shifts missed 27 measured ones by 0.12 mm/s on average, and its splittings were typically a quarter off, and too large for tin(II)."}, "notes": ["The parameters are for atoms at rest. Velocities are for the γ ray of 23.87 keV. The splitting has the sign of eQVzz, for the excited level's tabulated quadrupole moment Q of −132 mb (Stone, IAEA, INDC(NDS)-0833, 2021). A site's number counts its element's sites in the structure's order.", "The isomer shift is against CaSnO₃ or SnO₂, from the density at the nucleus by a straight line that is fitted to the measured shifts of 27 sites. How well it ranks similar crystals hasn't been tested.", "Spin–orbit coupling is left out, which can move the gradients at and beside Pt and Sn. In our tests it moved some heavy elements' by next to nothing, and Bi's in Bi₂Se₃ by over half.", "Where the asymmetry is near 1, the signs and Vzz's axis say little.", "The remaining notes are on the crystal's structure and ground state.", "In an intermetallic compound, boride, carbide or silicide of a transition metal, the gap in r²SCAN can be too wide as well as too narrow.", "With spin–orbit coupling a gap in r²SCAN is usually too narrow, so it needn't be nearer the real one than the gap without."], "caution": "The crystal's structure or ground state is in some doubt; see the notes after the results.", "values": {"sites": {"Sn1": {"isomer_shift_mm_per_s": 1.47, "quadrupole_splitting_mm_per_s": 0.33, "Vzz_1e21_V_per_m2": -3.88, "asymmetry": 0.46, "Vzz_axis": "at 56° to its shortest bond (to Pt)"}, "Sn2": {"isomer_shift_mm_per_s": 1.47, "quadrupole_splitting_mm_per_s": 0.24, "Vzz_1e21_V_per_m2": -2.87, "asymmetry": 0.27, "Vzz_axis": "at 27° to its shortest bond (to Pt)"}, "Sn3": {"isomer_shift_mm_per_s": 1.45, "quadrupole_splitting_mm_per_s": -0.2, "Vzz_1e21_V_per_m2": 2.13, "asymmetry": 0.96, "Vzz_axis": "along b"}, "Sn4": {"isomer_shift_mm_per_s": 1.47, "quadrupole_splitting_mm_per_s": -0.21, "Vzz_1e21_V_per_m2": 2.43, "asymmetry": 0.41, "Vzz_axis": "towards a neighbouring Pt"}, "Sn5": {"isomer_shift_mm_per_s": 1.49, "quadrupole_splitting_mm_per_s": -0.18, "Vzz_1e21_V_per_m2": 2.09, "asymmetry": 0.45, "Vzz_axis": "at 54° to its shortest bond (to Pt)"}, "Sn6": {"isomer_shift_mm_per_s": 1.46, "quadrupole_splitting_mm_per_s": -0.22, "Vzz_1e21_V_per_m2": 2.4, "asymmetry": 0.88, "Vzz_axis": "at 80° to its shortest bond (to Pt)"}, "Sn7": {"isomer_shift_mm_per_s": 1.5, "quadrupole_splitting_mm_per_s": -0.34, "Vzz_1e21_V_per_m2": 4.13, "asymmetry": 0.01, "Vzz_axis": "at 53° to its shortest bond (to Pt)"}, "Sn8": {"isomer_shift_mm_per_s": 1.49, "quadrupole_splitting_mm_per_s": -0.25, "Vzz_1e21_V_per_m2": 2.99, "asymmetry": 0.13, "Vzz_axis": "towards a neighbouring Pt"}}, "mean_isomer_shift_mm_per_s": 1.47}, "structure": {"cell": {"a": 8.89, "b": 4.446, "c": 13.334, "beta": 109.46}, "sites": [["Zr", "1a", 0, 0, 0], ["Zr", "1a", 0.2504, 0, 0.4985], ["Zr", "1a", 0.5012, 0, 0], ["Zr", "1b", 0.1243, 0.5, 0.7481], ["Ti", "1a", 0.7479, 0, 0.4967], ["Ti", "1b", 0.3761, 0.5, 0.2499], ["Ti", "1b", 0.6243, 0.5, 0.7466], ["Ti", "1b", 0.8748, 0.5, 0.2501], ["Pt", "1a", 0.1865, 0, 0.8741], ["Pt", "1a", 0.4402, 0, 0.3715], ["Pt", "1a", 0.6869, 0, 0.8699], ["Pt", "1a", 0.9328, 0, 0.3727], ["Pt", "1b", 0.0639, 0.5, 0.1298], ["Pt", "1b", 0.3182, 0.5, 0.6244], ["Pt", "1b", 0.5666, 0.5, 0.1292], ["Pt", "1b", 0.8064, 0.5, 0.6199], ["Sn", "1a", 0.1257, 0, 0.2513], ["Sn", "1a", 0.3787, 0, 0.7488], ["Sn", "1a", 0.6263, 0, 0.2508], ["Sn", "1a", 0.8686, 0, 0.7438], ["Sn", "1b", 0.2522, 0.5, 0.0038], ["Sn", "1b", 0.5019, 0.5, 0.4954], ["Sn", "1b", 0.7503, 0.5, 0.9988], ["Sn", "1b", 0.9948, 0.5, 0.4965]], "relaxed_in": "r²SCAN", "starting_structure": "a calculated one from the Open Quantum Materials Database"}, "ground_state": {"method": "r²SCAN", "program": "dft", "energy_above_hull_meV_per_atom": 12, "magnetic_order": "none"}, "notes_on_the_results": {"notes": ["By Löwdin's projections, Sn1's valence shell holds 1.42 s and 3.16 p electrons, of which the p orbital along the axis of Vzz holds 1.06 electrons, and the two across it 1.05 each on average; Sn7's valence shell holds 1.41 s and 3.15 p electrons, of which the p orbital along the axis of Vzz holds 1.04 electrons, and the two across it 1.05 each on average; Sn8's valence shell holds 1.42 s and 3.16 p electrons, of which the p orbital along the axis of Vzz holds 1.04 electrons, and the two across it 1.06 each on average. These counts move charge from anions to cations, so they compare only between sites with like neighbours, and to about 0.03 electron. In our tests an imbalance of under 0.2 electron followed the gradient poorly. In a few test crystals an s electron was worth about +3.6 mm/s of shift, and a p electron −0.4.", "The remaining notes are on the crystal's structure and ground state.", "The ground state's band edges weren't searched for again with spin–orbit coupling, so its gap with that may be too wide."]}, "run_times": {"this_property": ["r²SCAN single point with electric field gradients (24 atoms, 72 k-points): 40 s on 16 vCPUs (AMD EPYC).", "r²SCAN single point (24 atoms, 72 k-points): 51 s on 16 vCPUs (AMD EPYC).", "Together these used 24 vCPU-minutes."]}}